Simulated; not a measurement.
{"formula": "La3Sb2O", "space_group": "Pnma", "property": "orbital make-up of the electronic states", "method": {"name": "r²SCAN+rVV10, with Löwdin's projections of the states", "program": "our DFT code", "known_error": "In our tests on 61 crystals, our DFT code and VASP agreed within 0.05 eV on a centre and 1 point on a share nine times in ten, but another choice of orbitals often changes a share by 10 to 60% of itself, and typically moves a centre by 0.1 eV, or by 0.3 for an early metal's d and 0.7 for a metal's p."}, "notes": ["Our DFT code projects the states on free atoms' orbitals, made orthogonal by Löwdin's method, and our own script averages over energy, so counts and shares are approximate.", "A shell's centre is the mean energy of the middle 80% of its filled states, over all its element's atoms, and its marks are the means around their 10% and 90% points. Its count includes its share of the bonds, so a formally empty shell has one too.", "What a shell has below the lowest energy that is counted, as in the 2s bands of N, O and F, is left out, so its count can be short.", "Energies are from the Fermi level, and states are counted down to −12 eV, or −17 for Sb 5s. A shell may have gaps between its marks, so its centre is a mean and needn't be a level. Weight in a distant band can pull a mark far out, and the centre too.", "Densities of states are of both spins, and are converged to about 5%, except beside narrow peaks and in dips. Those at the Fermi level are averaged over about 0.1 eV, so beside a steep edge they take in its tail.", "The rest of the states lies in shells that aren't named, such as most elements' outer s, or in no orbital, as between the atoms. Most metals' empty p shells aren't projected on, so their neighbours' counts and shares take in part of that weight.", "The d shell of La is wide enough to take in part of the neighbours' states, so its weight in the filled states and at the Fermi level can be too high.", "The f shell of La is empty in the free atom, so its count is mixed in from other states, and its weight in the filled states and at the Fermi level depends much on the projection.", "These states are calculated without spin–orbit coupling, which would split Sb 5p."], "caution": "The crystal's structure or ground state is in some doubt; see the notes after the results.", "values": {"filled_shells": {"La 5d": {"electrons_per_atom": 1.8, "centre_eV": -2.96, "lower_mark_eV": -7.3, "upper_mark_eV": -0.4}, "La 4f": {"electrons_per_atom": 0.2, "centre_eV": -2.68, "lower_mark_eV": -5.5, "upper_mark_eV": -0.6}, "Sb 5s": {"electrons_per_atom": 1.5, "centre_eV": -9.22, "lower_mark_eV": -9.6, "upper_mark_eV": -8.8}, "Sb 5p": {"electrons_per_atom": 3.8, "centre_eV": -2.39, "lower_mark_eV": -3.3, "upper_mark_eV": -1.6}, "O 2p": {"electrons_per_atom": 4.7, "centre_eV": -5.06, "lower_mark_eV": -5.4, "upper_mark_eV": -4.2}}, "states_at_the_fermi_level_per_eV_per_atom": 0.61, "mean_states_per_eV_per_atom_in_ranges_from_the_fermi_level": {"−1.5 to 0 eV": 0.18, "−0.3 to 0 eV": 0.48, "0 to 0.3 eV": 0.57, "0 to 1.5 eV": 0.92}, "shares_at_the_fermi_level_percent": {"La 5d": 82, "La 4f": 7, "Sb 5p": 5, "O 2p": 2, "the rest": 4}, "states_at_the_fermi_level_per_eV_per_atom_of_its_element": {"La 5d": 0.99, "La 4f": 0.089, "Sb 5s": 0.004, "Sb 5p": 0.087, "O 2p": 0.056}}, "structure": {"cell": {"a": 8.995, "b": 4.463, "c": 17.659}, "sites": [["La", "4c", 0.0168, 0.25, 0.1065], ["La", "4c", 0.144, 0.25, 0.5726], ["La", "4c", 0.3307, 0.25, 0.7689], ["Sb", "4c", 0.2425, 0.25, 0.9543], ["Sb", "4c", 0.4092, 0.25, 0.212], ["O", "4c", 0.3706, 0.25, 0.6363]], "relaxed_in": "r²SCAN+rVV10", "starting_structure": "a calculated one from the Alexandria database"}, "ground_state": {"method": "r²SCAN+rVV10", "program": "our DFT code", "energy_above_hull_meV_per_atom": 39, "magnetic_order": "ferromagnetic", "kind_of_order_is_decided_in_this_method": false}, "notes_on_the_results": {"notes": ["Within 1.5 eV of the Fermi level the density of states, per eV and atom and averaged over about 0.1 eV, is highest (2.51) at the upper end of that range. Within 1.5 eV of the Fermi level it is lowest (0.006) at −0.85 eV.", "The remaining notes are on the crystal's structure and ground state.", "The magnetic order is undecided, since a rougher run with opposed spins, which are slight within the atomic spheres, ended near or below parallel spins and wasn't followed up. DFT often gives a metal weak moments that the real one lacks, so this one's may not be real."]}, "run_times": {"this_property": ["Our DFT code, r²SCAN+rVV10 single point with density of states, 2 runs (24 atoms, 480-point k-mesh for the density of states, spin-polarised): 6.9 min (96 k-points) and 16 min (216 k-points) on 16 vCPUs."]}}